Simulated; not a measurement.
{"series": "Core levels after adsorption of CFx on bare CoSi₂(111), ending in a Si–Co–Si trilayer", "what_changes": "the number of F", "about": "These values are gathered from the members' own records, and the series may have further members that aren't given here. A pair of members is compared in the methods that have both. The methods disagree on it if two put it in opposite orders, each by more than any stated margin, and it's otherwise too close to tell if one is within that margin. Signs are counted likewise. A percentage is null where the mean size is within the margin. Agreement between methods doesn't show that they're right.", "quantities": [{"quantity": "C 1s binding energy from the Fermi level, in eV", "methods_and_checks": ["Plane-wave PAW DFT in VASP 6.6.1, as the difference of total energies with and without a core hole, corrected on a surface for the hole's periodic images. Each functional takes the same structure, which r²SCAN+rVV10 in our DFT code relaxed, mostly from a learned potential's proposal. Each element's binding energies are tied to one measured line, so the functionals' agreement on their size shows little, and it's their changes between members that test them. The runs have a frozen core, and on our test molecules r²SCAN's 2p shifts of Al, Si, P and S were on average 6 to 7% larger than all-electron PySCF's, by up to 0.6 eV, and some metals' were off by as large a share or more. A small shift whose initial- and final-state parts nearly cancel can be off by a larger one. A member with unlike atoms of an element gives the sort that its note names. Unless the quantity names an element, that atom can be of another element from one member to the next, as the one that binds comes first. Outside metals each face has its own zero, its vacuum level, so a change of binding energy between faces includes that of their potentials, and spectra wouldn't show it as it stands. Members can differ in their site and coverage, and their own records have the known errors."], "members": [{"member": "CF", "note": "1s of C in CF, bonded to F, and to 3 Si of the surface; its sort is unchecked against measurements", "r²SCAN": 284.58, "RPBE": 284.64, "PBEsol": 284.86}, {"member": "CF2", "note": "1s of C in CF2, bonded to 2 F, and to Si and Co of the surface; its sort is unchecked against measurements", "r²SCAN": 286.55, "RPBE": 286.55, "PBEsol": 286.76}, {"member": "CF3", "note": "1s of C in CF3, bonded to 3 F, and to Si of the surface; its sort is unchecked against measurements", "r²SCAN": 289.74, "RPBE": 289.58, "PBEsol": 289.71}], "agreement": {"margin": 0.1, "all methods": {"on_each_member's_sign": {"agree": 3, "disagree": 0}, "on_each_pair's_order": {"agree": 3, "disagree": 0}}, "RPBE against r²SCAN": {"on_each_member's_sign": {"agree": 3, "disagree": 0}, "on_each_pair's_order": {"agree": 3, "disagree": 0}, "mean_difference": -0.0333, "mean_absolute_difference_as_percent_of_the_mean_size": 0.0, "mean_absolute_difference_in_changes_between_members_as_percent_of_their_mean_size": 4.3}, "PBEsol against r²SCAN": {"on_each_member's_sign": {"agree": 3, "disagree": 0}, "on_each_pair's_order": {"agree": 3, "disagree": 0}, "mean_difference": 0.153, "mean_absolute_difference_as_percent_of_the_mean_size": 0.1, "mean_absolute_difference_in_changes_between_members_as_percent_of_their_mean_size": 6.0}}}, {"quantity": "F 1s binding energy from the Fermi level, in eV", "methods_and_checks": ["Plane-wave PAW DFT in VASP 6.6.1, as the difference of total energies with and without a core hole, corrected on a surface for the hole's periodic images. Each functional takes the same structure, which r²SCAN+rVV10 in our DFT code relaxed, mostly from a learned potential's proposal. Each element's binding energies are tied to one measured line, so the functionals' agreement on their size shows little, and it's their changes between members that test them. The runs have a frozen core, and on our test molecules r²SCAN's 2p shifts of Al, Si, P and S were on average 6 to 7% larger than all-electron PySCF's, by up to 0.6 eV, and some metals' were off by as large a share or more. A small shift whose initial- and final-state parts nearly cancel can be off by a larger one. A member with unlike atoms of an element gives the sort that its note names. Unless the quantity names an element, that atom can be of another element from one member to the next, as the one that binds comes first. Outside metals each face has its own zero, its vacuum level, so a change of binding energy between faces includes that of their potentials, and spectra wouldn't show it as it stands. Members can differ in their site and coverage, and their own records have the known errors."], "members": [{"member": "CF", "note": "1s of F in CF, bonded to C; its sort is unchecked against measurements", "r²SCAN": 684.8, "RPBE": 684.88, "PBEsol": 684.97}, {"member": "CF2", "note": "1s of F in CF2, bonded to C; its sort is unchecked against measurements", "r²SCAN": 685.59, "RPBE": 685.63, "PBEsol": 685.74}, {"member": "CF3", "note": "1s of F in CF3, bonded to C; its sort is unchecked against measurements", "r²SCAN": 686.28, "RPBE": 686.28, "PBEsol": 686.36}], "agreement": {"margin": 0.1, "all methods": {"on_each_member's_sign": {"agree": 3, "disagree": 0}, "on_each_pair's_order": {"agree": 3, "disagree": 0}}, "RPBE against r²SCAN": {"on_each_member's_sign": {"agree": 3, "disagree": 0}, "on_each_pair's_order": {"agree": 3, "disagree": 0}, "mean_difference": 0.04, "mean_absolute_difference_as_percent_of_the_mean_size": 0.0, "mean_absolute_difference_in_changes_between_members_as_percent_of_their_mean_size": 5.4}, "PBEsol against r²SCAN": {"on_each_member's_sign": {"agree": 3, "disagree": 0}, "on_each_pair's_order": {"agree": 3, "disagree": 0}, "mean_difference": 0.133, "mean_absolute_difference_as_percent_of_the_mean_size": 0.0, "mean_absolute_difference_in_changes_between_members_as_percent_of_their_mean_size": 6.1}}}, {"quantity": "shift from the substrate's own line, of a surface atom that the species has changed, in eV", "methods_and_checks": ["Plane-wave PAW DFT in VASP 6.6.1, as the difference of total energies with and without a core hole, corrected on a surface for the hole's periodic images. Each functional takes the same structure, which r²SCAN+rVV10 in our DFT code relaxed, mostly from a learned potential's proposal. Each element's binding energies are tied to one measured line, so the functionals' agreement on their size shows little, and it's their changes between members that test them. The runs have a frozen core, and on our test molecules r²SCAN's 2p shifts of Al, Si, P and S were on average 6 to 7% larger than all-electron PySCF's, by up to 0.6 eV, and some metals' were off by as large a share or more. A small shift whose initial- and final-state parts nearly cancel can be off by a larger one. A member with unlike atoms of an element gives the sort that its note names. Unless the quantity names an element, that atom can be of another element from one member to the next, as the one that binds comes first. Outside metals each face has its own zero, its vacuum level, so a change of binding energy between faces includes that of their potentials, and spectra wouldn't show it as it stands. Members can differ in their site and coverage, and their own records have the known errors."], "members": [{"member": "CF", "note": "2p3/2 of surface Si bonded to 2 Co and 2 Si, and to C of the species; its sort is unchecked against measurements", "r²SCAN": -0.42, "RPBE": -0.4, "PBEsol": -0.35}, {"member": "CF2", "note": "2p3/2 of surface Co bonded to 7 Si, and to C of the species; its sort is unchecked against measurements", "r²SCAN": -0.03, "RPBE": -0.04, "PBEsol": -0.03}, {"member": "CF3", "note": "2p3/2 of surface Si bonded to 3 Co and 3 Si, and to C of the species; its sort is unchecked against measurements", "r²SCAN": -0.36, "RPBE": -0.36, "PBEsol": -0.35}], "agreement": {"margin": 0.1, "all methods": {"on_each_member's_sign": {"agree": 2, "disagree": 0, "too_close_to_tell": 1}, "on_each_pair's_order": {"agree": 2, "disagree": 0, "too_close_to_tell": 1}}, "RPBE against r²SCAN": {"on_each_member's_sign": {"agree": 2, "disagree": 0, "too_close_to_tell": 1}, "on_each_pair's_order": {"agree": 2, "disagree": 0, "too_close_to_tell": 1}, "mean_difference": 0.00333, "mean_absolute_difference_as_percent_of_the_mean_size": 3.7, "mean_absolute_difference_in_changes_between_members_as_percent_of_their_mean_size": 7.7}, "PBEsol against r²SCAN": {"on_each_member's_sign": {"agree": 2, "disagree": 0, "too_close_to_tell": 1}, "on_each_pair's_order": {"agree": 2, "disagree": 0, "too_close_to_tell": 1}, "mean_difference": 0.0267, "mean_absolute_difference_as_percent_of_the_mean_size": 9.9, "mean_absolute_difference_in_changes_between_members_as_percent_of_their_mean_size": 17.9}}}]}